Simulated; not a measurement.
{"formula": "Li6MgSn2", "space_group": "Pnnm", "property": "band gap", "method": {"name": "HSE06, without phonons or spin–orbit coupling, but for the values that name the coupling", "program": "dft", "known_error": "In our tests HSE06 closed several narrow gaps, of up to 0.3 eV, and an optical one of 0.75 eV. A zero can also be false where the real crystal has a lower symmetry."}, "values": {"band_gap_eV": 0.0, "band_gap_with_spin_orbit_eV": 0.0}, "structure": {"cell": {"a": 8.278, "b": 8.378, "c": 4.638}, "sites": [["Li", "4g", 0.0153, 0.3269, 0], ["Li", "4g", 0.3149, 0.6129, 0], ["Li", "4g", 0.3391, 0.9291, 0], ["Mg", "2a", 0, 0, 0], ["Sn", "4g", 0.3475, 0.2732, 0]], "relaxed_in": "r²SCAN", "starting_structure": "a calculated one from the Alexandria database"}, "ground_state": {"method": "r²SCAN", "program": "dft", "energy_above_hull_meV_per_atom": 38, "band_gap_eV": 0.0, "band_gap_with_spin_orbit_eV": 0.0, "magnetic_order": "none"}, "notes_on_the_results": {"notes": ["When HSE06 is made self-consistent with spin–orbit coupling, there is still no gap."]}, "run_times": {"this_property": ["HSE06 single point with band energies (18 atoms, 54 k-points, bands at 8 k-points): 30 s on 16 vCPUs (Intel Xeon).", "r²SCAN+SOC single point with band energies (18 atoms, 90 k-points, with a search for the band edges over many further k-points): 13 s on 16 vCPUs (Intel Xeon).", "HSE06+SOC single point with band energies (18 atoms, 54 k-points, bands at 3 k-points): 3.0 min on 32 vCPUs (Intel Xeon).", "Together these used 1.8 vCPU-hours."]}}